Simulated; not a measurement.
{"formula": "BiSbS3", "space_group": "Pnma", "property": "barrier to an ion's migration", "of": {"ion": "Bi", "charge": 3, "mechanism": "vacancy", "path": "the easiest that leads in all three directions"}, "method": {"name": "r²SCAN+rVV10 in a supercell, on paths from nudged elastic bands in the learned potential PET-MAD", "program": "The DFT code, with UPET 0.3.1 and ASE 3.30 for the paths", "known_error": ""}, "notes": ["The barrier is the least energy, above the lowest form of one isolated vacancy, at which the hops that were found join into one network in three directions. The energy to make the vacancy, its binding to other defects, and zero-point motion are left out.", "The supercell has 60 atoms and repeats every 11.1 Å, with the crystal's lattice held. The vacancy is made by removing Bi³⁺, against a uniform background charge, so no polaron goes with it. A real vacancy may take a lower charge than that.", "The potential's own figures come from structures that the learned potential PET-MAD relaxed and DFT didn't. The potential was trained on r²SCAN, and has no notion of charge.", "The search follows a limited number of forms and hops, and can miss a lower path.", "Fixed settings of the search for hops, unless a run says otherwise: BFGS relaxes the defect's forms to 0.015 eV/Å or for 150 steps, whichever comes first. Each hop is first relaxed halfway along, in up to 5 of the roomiest ways past the atoms in between. Only hops that may bear on a barrier, and a few more, get a band, by one of those ways. Another way gets one only if its middle lies below that band's top, so a lower way can be missed. A band starts with 5 to 9 images between its ends, and has springs of 1 eV/Å² and the improved tangent. FIRE moves it to 0.3 eV/Å or for 25 steps, and then, with its top image climbing and looser limits for the others, to 0.04 eV/Å or for 80 steps. A band that passes a resting place is split there. A top image that hasn't settled is then moved on its own, by BFGS. A hop is given up if its ends relax to other places, if over 0.12 eV/Å is left on its top image, or if an atom jumps over 2.2 Å between images. In a larger cell BFGS relaxes each form and saddle to 0.01 eV/Å or for 110 steps, with a saddle kept from moving along its unstable mode, or along its band if none is found. It counts as lost there if its fastest atom's distance to one of its 4 nearest neighbours changes by over 0.3 Å. Any band still running 120 minutes into the search is stopped, and so is any relaxation at 180 minutes.", "Fixed settings of the denser bands in PET-MAD: up to 12 hops that still have no saddle, and may decide the easiest path or the barrier that was asked for, get such bands from two starts, and keep the lower. Those have 7 to 35 images between their ends, whatever number the run has set, and springs of 5 eV/Å². FIRE moves them whole for up to 250 steps, and only then do their top images climb, by BFGS. They are given up 220 minutes into the search, and in this potential the search's other two limits on time are 180 minutes longer than usual.", "Fixed settings of DFT's correction of a hop: it takes up to 10 quasi-Newton steps, which start from the potential's force constants and move no atom over 0.2 Å. They end once the next is predicted to change the energy by under 0.02 eV, or 0.06 after the last that is allowed, and that change is added. A saddle whose first forces reach 0.15 eV/Å (rms) is also tested by a step off it, if any step is left.", "The values leave out spin–orbit coupling.", "The remaining notes are on the crystal's structure and ground state.", "Without spin–orbit coupling, the gap in r²SCAN+rVV10 of a compound of Pb, Bi or Po can be far wider than the real one, as it is in PbTe and Bi₂Te₃.", "With spin–orbit coupling a gap in r²SCAN+rVV10 is usually too narrow, so it needn't be nearer the real one than the gap without."], "caution": "Some of these results are doubtful; see the notes after them.", "structure": {"cell": {"a": 11.317, "b": 3.932, "c": 11.14}, "sites": [["Bi", "4c", 0.0083, 0.25, 0.1695], ["Sb", "4c", 0.3481, 0.25, 0.9595], ["S", "4c", 0.0501, 0.25, 0.624], ["S", "4c", 0.2069, 0.25, 0.3097], ["S", "4c", 0.3775, 0.25, 0.56]], "relaxed_in": "r²SCAN+rVV10", "starting_structure": "a calculated one from the Materials Project"}, "values": {"barrier_in_all_three_directions_by_its_own_sites_alone_eV": 2.25, "hops_calculated_in_DFT": [{"between": "two Bi sites", "length_Å": 4.26, "saddle_above_the_lowest_form_eV": 2.0}, {"between": "two Bi sites", "length_Å": 5.94, "direction": "in the ac plane", "saddle_above_the_lowest_form_eV": 2.25}], "neighbours_of_the_moving_ion": {"at_the_limiting_saddle": "3 S at 2.64 to 2.75 Å and 1 Sb at 3.11 Å", "nearest_other_atom_there": "S at 3.39 Å", "nearest_S_there_had_they_not_moved": "2.02 to 2.46 Å", "nearest_S_when_it_is_on_its_lattice_site": "6 at 2.65 to 3.10 Å"}, "by_the_learned_potential_alone": {"barrier_in_all_three_directions_by_its_own_sites_alone_without_size_correction_eV": 2.23, "energies_along_the_limiting_hop_without_size_correction_eV": [0.0, 0.27, 1.44, 1.89, 1.77, 1.64, 1.89, 2.23, 1.34, 0.41, 0.01], "limiting_hop_bows_by_Å": 1.1}}, "ground_state": {"method": "r²SCAN+rVV10", "program": "dft", "energy_above_hull_meV_per_atom": 2, "magnetic_order": "none"}, "notes_on_the_results": {"notes": ["Only hops between Bi's own sites were tried, and the limiting one is 5.94 Å long, while Sb has like sites 4.12 Å from them. A path by way of those is probably lower, so this needn't be Bi's real barrier. In three zinc-blende alloys, an ion's barrier by such long hops was 1.7 to 2.3 times that by short ones, at a composition where it had most of the sites.", "The search tries no hop longer than 6.3 Å, and the 2.25 eV hop is nearly that long, so it may have missed a lower path.", "The barrier isn't corrected for the strain between the defect and its periodic copies, which is often worth 0.1 eV. The potential's correction, from a cell of 240 atoms (19.8 Å), wasn't applied, since not every form and saddle could be followed into that cell. By a sum over point charges, the charge's interaction with its copies makes the barrier too high by about 3.9 eV divided by the static permittivity, which wasn't calculated.", "In the potential, and before any correction for the cell's size, the limiting hop has a resting place on the way, 0.59 eV below the saddle.", "On the potential's vacancy and saddle, r²SCAN+rVV10 found forces of 0.10 eV/Å (rms). Relaxing them in r²SCAN+rVV10 moved atoms by up to 0.11 Å. That took 1 step for the vacancy and 1 step for the saddle.", "Of 3 candidate hops, the potential has a finished band for each. With no correction for the cell's size, it has the limiting hop's top at 2.23 eV. The lowest hop that this calculation left to the potential is one of 3.93 Å along b, with its top at 1.36 eV.", "The easiest path, which crosses the crystal along b, takes 1.39 eV, by a calculation that rests partly on structures which only the potential relaxed.", "To the potential this lattice is squeezed, with a mean pressure of 1.0 GPa, which can shift its own values.", "In the supercell the potential has 1.36 eV for the saddle that limits its own easiest path, and on the same structures, with no atom moved, a second potential, PET-OMat, has 1.24 eV."]}, "run_times": {"this_property": ["The learned potential PET-MAD, relaxations and nudged elastic bands for a vacancy's hops, then single points of the smaller cell in PET-OMat (59 atoms, at least 3 paths, minima and saddles relaxed again with 239 atoms): 6.5 min on 16 vCPUs (AMD EPYC).", "The learned potential PET-MAD, finite-difference Hessian to precondition DFT's steps, 3 runs (59 atoms): 27 to 28 s each on 4 vCPUs (Intel Xeon), summing to 83 s.", "r²SCAN+rVV10 single point, 6 runs (59 atoms, 1 k-point, charged cell): 35 to 48 s each on 4 vCPUs (Intel Xeon), summing to 4.5 min.", "Together these used 2.1 vCPU-hours."]}}